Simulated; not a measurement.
{"formula": "SrNi2Ga3", "space_group": "Cmcm", "property": "relaxed structure and formation energy", "method": {"name": "r²SCAN", "program": "dft", "known_error": "On alloys and other crystals with few anions or none in our tests, it missed measured formation enthalpies by 0.05 eV per atom and volumes by 1.5% on average. Its competing phases and elements may have used any of our builds. Put on one zero, their energies agreed within 0.13 meV per atom in nine of ten, but about one magnetic run in fifty ended in another state."}, "notes": ["A learned potential took the relaxation's first steps, and DFT finished it. No distortion of lower symmetry was looked for, except any that an order of spins or orbitals brings, so the crystal may be unstable against one.", "The hull is built from a list of measured and predicted phases of these elements, in the same method. Most of those were relaxed by a learned potential and then loosely by DFT, which in a few left the potential's cell as it was.", "In our tests the cohesive energies of 22 transition metals missed by 0.4 eV per atom on average, and a compound carries its elements' errors in proportion.", "The states at the Fermi level are averaged over about 0.1 eV.", "A label such as Ga1 counts that element's sites, in the structure's order.", "The formation energy is relative to fcc Sr (ferromagnetic in r²SCAN, unlike the real metal; the moments lower that metal by about 8 meV per Sr atom), ferromagnetic fcc Ni and α-Ga.", "Our list of phases has no other structure of this formula, so none was compared."], "values": {"formation_energy_eV_per_atom": -0.506, "energy_above_hull_meV_per_atom": 0, "cohesive_energy_eV_per_atom": 3.78, "band_gap_eV": 0.0, "states_at_fermi_level_per_eV_per_atom": 0.49, "unenhanced_sommerfeld_coefficient_mJ_per_K2_per_mol_of_atoms": 1.15, "density_g_per_cm3": 6.77, "volume_Å3_per_atom": 16.93, "magnetic_order": "none", "dimensions_of_bonding": 3, "is_polar": false, "nearest_neighbours_Å": {"Ni–Ga": 2.39, "Sr–Ga": 3.18}, "neighbours": {"Sr": "11 Ga at 3.18 to 3.57 Å, 8 Ni (4 at 3.54 and 4 at 3.59 Å) and 2 Sr at 3.55 Å", "Ni": "6 Ga (2 at 2.39, 2 at 2.47 and 2 at 2.51 Å), 2 Ni at 2.56 Å and 4 Sr (2 at 3.54 and 2 at 3.59 Å)", "Ga1": "4 Ni at 2.47 Å, 4 Ga (2 at 2.59 and 2 at 2.76 Å) and 3 Sr (1 at 3.18 and 2 at 3.34 Å)", "Ga2": "4 Ni (2 at 2.39 and 2 at 2.51 Å), 3 Ga (1 at 2.59 and 2 at 2.82 Å) and 4 Sr (1 at 3.23, 2 at 3.29 and 1 at 3.57 Å)"}, "lowest_mixture_of_other_formulas": [{"formula": "Ni13Ga9", "space_group": "C2/m", "share_of_atoms": 0.484, "formation_energy_eV_per_atom": -0.376, "structure_is_from": "the Materials Project"}, {"formula": "SrGa2", "space_group": "P6/mmm", "share_of_atoms": 0.358, "formation_energy_eV_per_atom": -0.602, "structure_is_from": "the Materials Project"}, {"formula": "Sr3Ni3Ga4", "space_group": "R3m", "share_of_atoms": 0.157, "formation_energy_eV_per_atom": -0.466, "structure_is_from": "OQMD"}], "energy_above_that_mixture_meV_per_atom": -35}, "structure": {"cell": {"a": 10.207, "b": 7.769, "c": 5.123}, "sites": [["Sr", "4c", 0, 0.1577, 0.25], ["Ni", "8e", 0.2997, 0, 0], ["Ga", "4c", 0, 0.5667, 0.25], ["Ga", "8g", 0.1967, 0.778, 0.25]], "relaxed_in": "r²SCAN", "before_relaxation": {"source": "a calculated one from the Open Quantum Materials Database", "space_group": "Cmcm", "cell": {"a": 10.249, "b": 7.866, "c": 5.184}, "sites": [["Sr", "4c", 0, 0.1587, 0.25], ["Ni", "8e", 0.2982, 0, 0], ["Ga", "4c", 0, 0.5647, 0.25], ["Ga", "8g", 0.1946, 0.7791, 0.25]]}}, "notes_on_the_results": {"notes": ["The relaxed crystal is itself among the listed phases, one built by analogy with a form of CaNi₂Ga₃.", "No lower state came from starting with parallel or opposed spins."]}, "run_times": {"relaxation_and_ground_state": ["The learned potential PET-OMat, first guess at the structure, which DFT may not use (12 atoms): 7 s on 4 vCPUs (Intel Xeon).", "r²SCAN single point, 8 runs (12 atoms): from 13 s (180 k-points, light settings) to 40 s (180 k-points, spin-polarised, light settings) on 4 vCPUs (AMD EPYC), summing to 3.6 min.", "r²SCAN single point, 4 runs: from 11 s (12 atoms, 180 k-points, spin-polarised, light settings) to 20 s (24 atoms, 96 k-points, spin-polarised, light settings) on 16 vCPUs (AMD EPYC), summing to 60 s.", "r²SCAN relaxation, 2 runs (12 atoms): 12 s (192 k-points, 5 steps) and 16 s (480 k-points, 4 steps) on 16 vCPUs (AMD EPYC).", "r²SCAN single point with band energies (12 atoms, 200 k-points, bands at 185 k-points): 14 s on 16 vCPUs (AMD EPYC).", "Together these used 42 vCPU-minutes."]}}